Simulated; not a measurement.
{"formula": "Pd4Pt", "space_group": "R-3m", "property": "relaxed structure and formation energy", "method": {"name": "r²SCAN", "program": "dft", "known_error": "On alloys and other crystals with few anions or none in our tests, it missed measured formation enthalpies by 0.05 eV per atom and volumes by 1.5% on average. Its competing phases and elements may have used one too. Put on one zero, their energies agreed within 0.13 meV per atom in nine of ten, but about one magnetic run in fifty ended in another state."}, "notes": ["A learned potential took the relaxation's first steps, and DFT finished it. No distortion of lower symmetry was looked for, except any that an order of spins or orbitals brings, so the crystal may be unstable against one.", "The values with spin–orbit coupling rest on a further run, with no atom moved and the spins started along c. All the others leave it out.", "The hull is built from a list of measured and predicted phases of these elements, in the same method. Most of those were relaxed by a learned potential and then loosely by DFT, which in a few left the potential's cell as it was.", "In our tests the cohesive energies of 22 transition metals missed by 0.4 eV per atom on average, and a compound carries its elements' errors in proportion.", "The states at the Fermi level are averaged over about 0.1 eV.", "A label such as Pd1 counts that element's sites, in the structure's order.", "The formation energy is relative to fcc Pd (ferromagnetic in r²SCAN, unlike the real metal; the moments lower it by about 10 meV per atom) and fcc Pt."], "caution": "Some of these results are doubtful; see the notes after them.", "structure": {"cell": {"a": 2.764, "c": 34.023}, "sites": [["Pd", "6c", 0, 0, 0.1999], ["Pd", "6c", 0, 0, 0.4005], ["Pt", "3a", 0, 0, 0]], "relaxed_in": "r²SCAN", "before_relaxation": {"source": "a calculated one from the Alexandria database", "space_group": "R-3m", "cell": {"a": 2.789, "c": 34.354}, "sites": [["Pd", "6c", 0, 0, 0.2], ["Pd", "6c", 0, 0, 0.4004], ["Pt", "3a", 0, 0, 0]]}}, "values": {"formation_energy_eV_per_atom": -0.014, "energy_above_hull_meV_per_atom": 7, "cohesive_energy_eV_per_atom": 4.43, "band_gap_eV": 0.0, "states_at_fermi_level_per_eV_per_atom": 1.5, "unenhanced_sommerfeld_coefficient_mJ_per_K2_per_mol_of_atoms": 3.53, "density_g_per_cm3": 13.73, "volume_Å3_per_atom": 15.01, "magnetic_order": "ferromagnetic", "kind_of_order_is_decided_in_this_method": true, "net_moment_μB_per_formula_unit": 2.05, "formation_energy_with_spin_orbit_eV_per_atom": -0.015, "band_gap_with_spin_orbit_eV": 0.0, "states_at_fermi_level_with_spin_orbit_per_eV_per_atom": 1.6, "dimensions_of_bonding": 3, "is_polar": false, "nearest_neighbours_Å": {"Pd–Pd": 2.76, "Pt–Pt": 2.76}, "neighbours": {"Pd1": "12 Pd (9 at 2.76 and 3 at 2.77 Å) [cuboctahedron]", "Pd2": "9 Pd at 2.76 Å and 3 Pt at 2.79 Å [cuboctahedron]", "Pt": "6 Pt at 2.76 Å and 6 Pd at 2.79 Å [cuboctahedron]"}, "lowest_mixture_of_other_formulas": [{"formula": "Pd3Pt", "space_group": "Cmmm", "share_of_atoms": 0.6, "formation_energy_eV_per_atom": -0.026, "structure_is_by_analogy": true}, {"formula": "Pd7Pt", "space_group": "Fm-3m", "share_of_atoms": 0.4, "formation_energy_eV_per_atom": -0.015, "structure_is_from": "Alexandria"}], "energy_above_that_mixture_meV_per_atom": 7}, "notes_on_the_results": {"notes": ["Another structure of this formula, one from Alexandria in space group I4/m, lies 3 meV per atom below the crystal, which counts as a tie, and has nearly the same volume.", "The relaxed crystal is itself among the listed phases, one from Alexandria.", "DFT often gives a metal weak moments that the real one lacks, so this one's may not be real."]}, "run_times": {"relaxation_and_ground_state": ["The learned potential PET-MAD, first guess at the structure, which DFT may not use (5 atoms): 19 s on 4 vCPUs (Intel Xeon).", "r²SCAN single point, 16 runs: from 5 s (5 atoms, 675 k-points, light settings) to 37 s (10 atoms, 392 k-points, spin-polarised, light settings) on 4 vCPUs, summing to 5.2 min.", "r²SCAN single point, 2 runs (spin-polarised, light settings): 13 s (10 atoms, 392 k-points) and 18 s (20 atoms, 200 k-points) on 16 vCPUs.", "r²SCAN relaxation, 2 runs (5 atoms, 675 k-points, spin-polarised, 5 steps): 20 to 23 s each on 4 vCPUs (Intel Xeon).", "r²SCAN relaxation (5 atoms, 1,568 k-points, 6 steps): 6 s on 16 vCPUs (AMD EPYC).", "r²SCAN single point, 11 runs (spin-polarised, light settings): from 11 s to 2.6 min (both of those: 5 atoms, 675 k-points) on 4 vCPUs, summing to 7.8 min.", "r²SCAN single point with band energies (5 atoms, 1,568 k-points, bands at 315 k-points, spin-polarised): 20 s on 16 vCPUs (Intel Xeon).", "r²SCAN single point with density of states (5 atoms, 289 k-points, 2,312-point k-mesh for the density of states, spin-polarised): 15 s on 4 vCPUs (Intel Xeon 6975P-C).", "r²SCAN+SOC single point with density of states (5 atoms, 289 k-points, 2,312-point k-mesh for the density of states): 9 s on one H100 GPU.", "Together these used 72 vCPU-minutes and 9 s of an H100."]}}